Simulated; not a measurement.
{"formula": "CsSrMn2I8", "space_group": "P-3", "property": "orbital make-up of the electronic states", "method": {"name": "r²SCAN+U+rVV10 (U = 1.7 eV on Mn), with Löwdin's projections of the states", "program": "our DFT code", "known_error": "In our tests on eleven compounds of Cr to Ni, VASP's U, which acts on other orbitals than our DFT code's, gave the d states 1 to 9 points more of the valence edge, in one made the lowest empty state another band's, and moved the d states' centre up by up to 0.4 eV and the anion's p down by up to 0.6 in the five where those were compared, while another choice of orbitals often changes a share by 10 to 60% of itself."}, "notes": ["Our DFT code projects the states on free atoms' orbitals, made orthogonal by Löwdin's method, and our own script averages over energy, so counts and shares are approximate.", "A shell's centre is the mean energy of the middle 80% of its filled states, over all its element's atoms, and its marks are the means around their 10% and 90% points. Its count includes its share of the bonds, so a formally empty shell has one too.", "Energies are from the Fermi level, and states are counted down to −12 eV, or −17 for Cs 5p and I 5p. A shell may have gaps between its marks, so its centre is a mean and needn't be a level. Weight in a distant band can pull a mark far out, and the centre too.", "The U lowers the filled states of the shell that it acts on and raises the empty ones, so these figures depend on its size.", "Densities of states are of both spins, and are converged to about 5%, except beside narrow peaks and in dips. Those at the Fermi level are averaged over about 0.1 eV, so beside a steep edge they take in its tail.", "The empty d shell of Cs isn't projected on, though those of Ca, Sr and Ba are. So the other atoms' figures take in part of that weight, and can read up to about a fifth higher than they would beside one of those three.", "The rest of the states lies in shells that aren't named, such as most elements' outer s, or in no orbital, as between the atoms. Most metals' empty p shells aren't projected on, so their neighbours' counts and shares take in part of that weight.", "The empty d shell of Sr is projected on for the shares, and not for the counts.", "The d shell of Sr is wide enough to take in part of the neighbours' states, so its weight at the Fermi level can be too high.", "These states are calculated without spin–orbit coupling, which would split Cs 5p and I 5p.", "The remaining notes are on the crystal's structure and ground state.", "r²SCAN+U+rVV10 can choose the wrong magnetic order, or give one to a crystal that really has none."], "caution": "The crystal's structure or ground state is in some doubt; see the notes after the results.", "values": {"filled_shells": {"Cs 5p": {"electrons_per_atom": 6.0, "centre_eV": -7.59, "lower_mark_eV": -7.6, "upper_mark_eV": -7.5}, "Mn 3d": {"electrons_per_atom": 5.3, "centre_eV": -3.63, "lower_mark_eV": -4.0, "upper_mark_eV": -1.3}, "I 5p": {"electrons_per_atom": 5.5, "centre_eV": -1.41, "lower_mark_eV": -2.9, "upper_mark_eV": -0.4}}, "states_at_the_fermi_level_per_eV_per_atom": 0.62, "mean_states_per_eV_per_atom_in_ranges_from_the_fermi_level": {"−1.5 to 0 eV": 1.51, "−0.3 to 0 eV": 0.76, "0 to 0.3 eV": 0.27, "0 to 1.5 eV": 0.054}, "shares_at_the_fermi_level_percent": {"I 5p": 91, "Mn 3d": 7, "Sr 4d": 1, "the rest": 1}, "states_at_the_fermi_level_per_eV_per_atom_of_its_element": {"Sr 4d": 0.065, "Mn 3d": 0.25, "I 5p": 0.85}}, "structure": {"cell": {"a": 7.419, "c": 10.914}, "sites": [["Cs", "1a", 0, 0, 0], ["Sr", "1b", 0, 0, 0.5], ["Mn", "2d", "1/3", "2/3", 0.2409], ["I", "2d", "1/3", "2/3", -0.0032], ["I", "6g", 0.0215, 0.3521, 0.6853]], "relaxed_in": "r²SCAN+U+rVV10 (U = 1.7 eV on Mn)", "starting_structure": "a calculated one from the Alexandria database"}, "ground_state": {"method": "r²SCAN+U+rVV10", "program": "our DFT code", "energy_above_hull_meV_per_atom": 107, "magnetic_order": "ferromagnetic", "kind_of_order_is_decided_in_this_method": false}, "notes_on_the_results": {"notes": ["Within 1.5 eV of the Fermi level the density of states, per eV and atom and averaged over about 0.1 eV, is highest (2.31) at −0.70 eV. It stays above half of that from −1.78 to −0.43 eV, which reaches beyond those 1.5 eV. Within 1.5 eV of the Fermi level it is lowest (0.000) at the upper end of that range.", "The remaining notes are on the crystal's structure and ground state.", "The magnetic order is undecided, since the lowest states are too close to rank with confidence.", "The electrons with a U may settle in several states, and this is the lowest that a search found in this cell.", "The ground state's Fermi level lies about 0.2 eV below a gap of about 3.3 eV, with 1 hole between them for every 12 atoms.", "The crystal comes out as a metal with its U, which suits insulators: a U favours moments, and an order of charges or orbitals that would open a gap can be missed."]}, "run_times": {"this_property": ["Our DFT code, r²SCAN+U+rVV10 single point with density of states, 2 runs (12 atoms, 144 k-points, 600-point k-mesh for the density of states, spin-polarised): 2.7 to 3.4 min each on 16 vCPUs (Intel Xeon).", "Of these, the runs added for the analysis of the shells (methods run: r²SCAN+U+rVV10) used 43 vCPU-minutes.", "Of these, the runs added for the analysis of the Fermi level (methods run: r²SCAN+U+rVV10) used 55 vCPU-minutes.", "A calculation may also rest on runs that weren't added for it."]}}